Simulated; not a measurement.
{"formula": "Y3Ru", "space_group": "Pnma", "property": "Mössbauer parameters", "of": {"nucleus": "99Ru"}, "method": {"name": "r²SCAN", "program": "dft", "known_error": "In our tests its isomer shifts missed 11 measured ones by 0.06 mm/s on average, of a range of 1.9."}, "notes": ["The parameters are for atoms at rest. Velocities are for the γ ray of 89.4 keV. The coupling is eQVzz, for the excited level's tabulated quadrupole moment Q of +231 mb (Stone, IAEA, INDC(NDS)-0833, 2021).", "The isomer shift is against Ru metal, from the density at the nucleus by a straight line that is fitted to the measured shifts of 11 sites. Four of those are complex ions, which we calculated in salts of our own choice. We haven't compared this nucleus's calculated couplings with measured ones."], "values": {"sites": {"Ru": {"isomer_shift_mm_per_s": 0.25, "quadrupole_coupling_mm_per_s": 0.47, "Vzz_1e21_V_per_m2": 6.02, "asymmetry": 0.21, "Vzz_axis": "at 14° to its shortest bond (to Y)"}}}, "structure": {"cell": {"a": 7.318, "b": 9.211, "c": 6.375}, "sites": [["Y", "4c", 0.0459, 0.25, 0.1329], ["Y", "8d", 0.1748, 0.0657, 0.6707], ["Ru", "4c", 0.386, 0.25, 0.9667]], "relaxed_in": "r²SCAN", "starting_structure": "a calculated one from the Materials Project"}, "ground_state": {"method": "r²SCAN", "program": "dft", "energy_above_hull_meV_per_atom": 0, "magnetic_order": "none"}, "notes_on_the_results": {"notes": ["By Löwdin's projections, Ru's d orbitals hold 7.64 electrons, and dxy + dx²−y² − (dxz + dyz)/2 − dz² is −0.03, with z along the axis of Vzz. These counts move charge from anions to cations, so they compare only between sites with like neighbours, and to about 0.03 electron. A positive imbalance makes Vzz more positive, but uneven p orbitals, which aren't counted, often outweigh it."]}, "run_times": {"this_property": ["r²SCAN single point with electric field gradients, 2 runs (16 atoms): 15 s (200 k-points) and 18 s (420 k-points) on 16 vCPUs (AMD EPYC).", "r²SCAN single point (16 atoms, 200 k-points): 16 s on 16 vCPUs (AMD EPYC).", "Together these used 13 vCPU-minutes."]}}